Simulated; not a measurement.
{"formula": "TiVB4", "space_group": "Immm", "property": "electric field gradients and quadrupole couplings", "method": {"name": "r²SCAN", "program": "dft", "known_error": "In our tests on 74 crystals, 83 quadrupole couplings of various elements lay typically 10% from the measured ones, and within 25% four times in five, though small ones can be far off."}, "notes": ["The gradients are for atoms at rest. Vzz is the tensor's principal value of largest size. A coupling is the size of eQVzz/h, for the isotope's tabulated quadrupole moment Q (Stone, IAEA, INDC(NDS)-0833, 2021)."], "caution": "Some of these results are doubtful; see the notes after them.", "structure": {"cell": {"a": 3.007, "b": 5.201, "c": 6.228}, "sites": [["Ti", "2a", 0, 0, 0], ["V", "2c", 0.5, 0.5, 0], ["B", "8l", 0, 0.3336, 0.2491]], "relaxed_in": "r²SCAN", "starting_structure": "a calculated one from the Open Quantum Materials Database"}, "values": {"sites": {"Ti": {"Vzz_1e21_V_per_m2": 1.58, "asymmetry": 0.2, "isotope": "49Ti", "quadrupole_coupling_size_MHz": 9.42, "highest_NQR_line_MHz": 2.01}, "V": {"Vzz_1e21_V_per_m2": 2.09, "asymmetry": 0.28, "isotope": "51V", "quadrupole_coupling_size_MHz": 2.63, "highest_NQR_line_MHz": 0.56}, "B": {"Vzz_1e21_V_per_m2": 0.36, "asymmetry": 0.29, "Vzz_axis": "at 71° to its shortest bond (to B)", "isotope": "11B", "quadrupole_coupling_size_MHz": 0.358, "highest_NQR_line_MHz": 0.181}}}, "ground_state": {"method": "r²SCAN", "program": "dft", "energy_above_hull_meV_per_atom": 6, "magnetic_order": "none"}, "notes_on_the_results": {"notes": ["By Löwdin's projections, B's p orbital along the axis of Vzz holds 0.91 electrons, and the two across it 0.88 each on average. These counts move charge from anions to cations, so they compare only between sites with like neighbours, and to about 0.03 electron. In our tests an imbalance of under 0.2 electron followed the gradient poorly.", "At Ti and V, a coarser mesh of k-points may change the gradient by up to a quarter, or by 0.04 × 10²¹ V/m² where it is small."]}, "run_times": {"this_property": ["r²SCAN single point with electric field gradients (6 atoms, 9,720 k-points): 11 s on 16 vCPUs (AMD EPYC).", "r²SCAN single point with electric field gradients (6 atoms, 3,600 k-points): 16 s on 4 vCPUs (AMD EPYC).", "r²SCAN single point (6 atoms, 1,728 k-points): 11 s on 4 vCPUs (AMD EPYC).", "Together these used 4.7 vCPU-minutes."]}}